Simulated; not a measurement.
{"material": "amorphous Nb₆₇La₃₃ oxide", "nominal_atomic_percent": {"La": 10.41, "Nb": 21.14, "O": 68.45}, "how_its_cells_were_made": "The learned potential PET-MAD-S 1.6 cooled 6 melts of about 102 atoms (starting temperature 3300 to 4100 K) at 74 to 89 K/ps, with its pressure corrected to DFT's, to 45% of their starting temperature, and then to 300 K in a few ps. VASP, in r²SCAN+rVV10 without spin, then relaxed each glass's atoms and volume at 0 K. Springs kept the hot anions from pairing. So fast a quench leaves more disorder than a real glass has, and the composition may really crystallise or unmix.", "cells": 6, "density": {"method": "The volume that VASP's r²SCAN+rVV10 gave after the learned potential's quench.", "known_error": "It was 4% from the measured density (root mean square) in 45 oxide glasses and dense films.", "g_per_cm3": 5.21}, "thermal_conductivity": {"method": "Calculated by the harmonic theory of Allen and Feldman, in r²SCAN+rVV10 without spin, by our plane-wave PAW DFT code. That relaxed each cell's atoms again at its volume, to 0.003 eV/Å, and found its force constants by perturbation theory, at 500 eV and Γ. They were interpolated to 4×4×4 wavevectors, with the long-ranged forces of the Born charges. A mode's diffusivity sums its couplings to the others by the heat flux, and we gave that sum's delta function a Gaussian's standard deviation of 0.99 to 1 meV, which is four spacings of the lower half of the modes. The modes have Bose–Einstein statistics, and the structure is frozen at every temperature. Anharmonicity, the long free paths of sound waves, any electrons' heat and a film's interfaces are left out.", "known_error": "It usually reads low, and it failed its check on films. For about 55 bulk oxide glasses at room temperature, it gave a median 0.8 of the measured value, and 0.65 to 1.1 for eight in ten. About a quarter of those were measured as diffusivities, which we multiplied by our own heat capacities. For 19 oxide and nitride films the median was 0.8 too, but that range was 0.5 to 1.6, and it predicted the changes between one laboratory's films no better than assuming none. In–Zn and In–Ga–Zn oxides read 0.45 to 0.75, and no oxide of Hf or Zr could be checked. Other temperatures are nearly unchecked, and the cold values can be much lower still, as Si₃N₄'s was at 100 K.", "numerical_tests": "In tests on three to fourteen oxide cells each, other k-points, a higher cutoff or HSE06 moved the value at 300 K by under 2%. Twice the atoms moved Al₂O₃'s by 2%, and SiO₂'s by −1 ± 8%. VASP's force constants, with our own sum, agreed within 3% in two cells.", "cautions": ["Some of these results are doubtful; see the notes after them."], "at_300_k_w_per_m_k": 0.714, "its_standard_error_over_the_cells": 0.01, "by_cell_at_300_k_w_per_m_k": {"1": 0.739, "2": 0.685, "3": 0.703, "4": 0.687, "5": 0.703, "6": 0.767}, "thermal_diffusivity_at_300_k_mm2_per_s": 0.324, "by_temperature_w_per_m_k": {"100 K": 0.382, "150 K": 0.511, "200 K": 0.601, "250 K": 0.667, "300 K": 0.714, "400 K": 0.774, "500 K": 0.809, "600 K": 0.83}, "notes_on_the_results": {"cautions": ["In cells 5 and 6, some interpolated modes away from Γ are imaginary, and are left out."]}}, "minimum_thermal_conductivity": {"method": "Cahill and Pohl's formula, for comparison, with the speeds of sound from Voigt's averages of VASP's r²SCAN+rVV10 elastic constants. For those a learned potential proposed how the ions follow a strain.", "known_error": "For about 75 oxides and nitrides, the value at 300 K was a median 1.0 times the measured one, and 0.7 to 1.6 for eight in ten. Such cells' Young's moduli average about a fifth under the measured ones, so the speeds are probably a tenth low.", "longitudinal_and_transverse_speeds_km_per_s": [4.58, 2.32], "at_300_k_w_per_m_k": 0.8, "at_high_temperature_w_per_m_k": 0.87}, "thermodynamics": {"method": "Our harmonic sums over the same r²SCAN+rVV10 modes of our DFT code, at constant volume.", "known_error": "They weren't checked against measurements. They leave out anharmonicity, expansion, the glass transition and the configurational entropy.", "heat_capacity_j_per_g_k": {"100 K": 0.189, "150 K": 0.276, "200 K": 0.34, "250 K": 0.388, "300 K": 0.423, "400 K": 0.469, "500 K": 0.495, "600 K": 0.511}, "vibrational_entropy_at_300_k_j_per_k_and_mole_of_atoms": 21.3, "zero_point_energy_mev_per_atom": 66.6}, "vibrations": {"method": "Our sums over the same harmonic r²SCAN+rVV10 modes and Allen–Feldman diffusivities of our DFT code, with the cells pooled. A participation ratio is 1 where all atoms share a mode's energy equally.", "known_error": "They weren't checked against measurements. In four cells of various glasses, VASP's wavenumbers agreed within about 5 cm⁻¹ (root mean square). So small a cell describes the lowest band poorly, and overstates a localised mode's participation ratio.", "columns": ["per cent of the modes", "their mean diffusivity in mm²/s", "per cent of the conductivity at 300 K", "their mean participation ratio at Γ", "per cent of the infrared intensity at Γ, by the Born charges of every cell"], "by_wavenumber_per_cm": {"0 to 50": [2.5, 0.759, 7.8, 0.18, 0.2], "50 to 100": [8.6, 0.479, 16.5, 0.26, 1.4], "100 to 150": [10.0, 0.378, 14.8, 0.34, 3.3], "150 to 200": [9.6, 0.311, 11.4, 0.42, 5.1], "200 to 250": [9.2, 0.286, 9.6, 0.43, 5.9], "250 to 300": [8.6, 0.284, 8.5, 0.42, 7.6], "300 to 350": [7.9, 0.286, 7.5, 0.38, 8.9], "350 to 400": [7.0, 0.259, 5.7, 0.35, 5.7], "400 to 450": [6.0, 0.241, 4.2, 0.3, 7.0], "450 to 500": [4.8, 0.216, 2.8, 0.24, 6.5], "500 to 550": [3.6, 0.194, 1.7, 0.19, 7.5], "550 to 600": [3.7, 0.214, 1.7, 0.18, 10.7], "600 to 650": [4.2, 0.263, 2.2, 0.22, 9.6], "650 to 700": [3.3, 0.303, 1.8, 0.23, 9.2], "700 to 750": [2.4, 0.344, 1.3, 0.25, 4.8], "750 to 800": [2.5, 0.306, 1.1, 0.22, 2.6], "800 to 850": [2.7, 0.21, 0.7, 0.18, 1.8], "850 to 900": [2.6, 0.156, 0.5, 0.12, 1.9], "900 to 950": [0.6, 0.101, 0.1, 0.07, 0.3]}}, "dielectric_response": {"method": "Perturbation theory in r²SCAN+rVV10 by our DFT code, on a shifted 2×2×2 mesh, with the ions' part from the harmonic modes at Γ. One soft mode can dominate that part in a cell, so these are medians over every cell.", "known_error": "These weren't themselves checked against measurements. In 356 oxide cells both constants were a median 2% above those of a method in VASP, whose static constant erred by about 25% against measured oxides. That one was 1.6 to 1.8 times too high for five of nine films with much La or Zr, and only 0.4 to 0.6 of the four highest measured constants, those of Nb₂O₅, SrTa₂O₆, LaLuO₃ and a bismuth borate.", "electronic_dielectric_constant": 4.4, "static_dielectric_constant": 24.0, "mean_born_charges_e": {"La": 4.57, "Nb": 5.71, "O": -2.45}}, "run_times": ["r²SCAN+rVV10 relaxation, perturbation theory with a field and Allen–Feldman sums in our DFT code, 6 runs (101 to 102 atoms): 604 to 702 s each on 16 vCPUs (AMD EPYC, Intel Xeon)."]}